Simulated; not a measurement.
{"formula": "Sr4Ca4Mn7FeO24", "space_group": "Cm", "property": "electric field gradients and quadrupole couplings", "method": {"name": "r²SCAN+U (U = 1.7 eV on Mn and 2.5 eV on Fe)", "program": "dft", "known_error": "In our tests on 74 crystals, none a known magnet or with a U, 83 quadrupole couplings lay typically 10% from the measured ones, but small ones can be far off, and in four salts with nearly degenerate d orbitals Fe's Mössbauer splittings were mostly 1.6 to 3 times too large."}, "notes": ["The gradients are for atoms at rest. Vzz is the tensor's principal value of largest size. A coupling is the size of eQVzz/h, for the isotope's tabulated quadrupole moment Q (Stone, IAEA, INDC(NDS)-0833, 2021). A site's number counts its element's sites in the structure's order.", "The gradients are those of the magnetic state, whose order, uneven filling of the orbitals or slight distortion can give a site a gradient or an asymmetry that the structure's symmetry forbids. Where it makes a site's atoms differ, the largest is given. An NQR line leaves out the hyperfine field of that order, which would split it.", "The remaining notes are on the crystal's structure and ground state.", "r²SCAN+U can choose the wrong magnetic order, or give one to a crystal that really has none."], "caution": "Some of these results are doubtful; see the notes after them.", "structure": {"cell": {"a": 10.739, "b": 10.648, "c": 7.515, "beta": 90}, "sites": [["Sr", "2a", 0, 0, 0], ["Sr", "2a", 0.5008, 0, 0.4999], ["Sr", "4b", 0.2494, 0.2494, -0.0001], ["Ca", "2a", -0.0023, 0, 0.499], ["Ca", "2a", 0.5058, 0, 0.0001], ["Ca", "4b", 0.2519, 0.2488, 0.4995], ["Mn", "2a", 0.2501, 0, 0.2521], ["Mn", "2a", 0.25, 0, 0.7476], ["Mn", "2a", 0.7501, 0, 0.252], ["Mn", "4b", 0.0007, 0.25, 0.252], ["Mn", "4b", 0.0006, 0.2498, 0.7478], ["Fe", "2a", 0.75, 0, 0.7477], ["O", "2a", 0.2189, 0, 0.4998], ["O", "2a", 0.2821, 0, -0.0001], ["O", "2a", 0.7704, 0, 0.001], ["O", "2a", 0.729, 0, 0.4986], ["O", "4b", 0.0311, 0.2464, 0.4994], ["O", "4b", -0.0213, 0.2538, 0.0002], ["O", "4b", 0.1211, 0.3773, 0.7733], ["O", "4b", 0.1247, 0.1247, 0.2255], ["O", "4b", 0.1218, 0.3776, 0.2257], ["O", "4b", 0.1248, 0.1247, 0.7739], ["O", "4b", 0.3714, 0.1284, 0.2825], ["O", "4b", 0.3712, 0.1283, 0.7175], ["O", "4b", 0.375, 0.3749, 0.2812], ["O", "4b", 0.3754, 0.3742, 0.7188]], "relaxed_in": "r²SCAN+U (U = 1.7 eV on Mn and 2.5 eV on Fe)", "starting_structure": "a calculated one from the Materials Project"}, "values": {"sites": {"Sr1": {"Vzz_1e21_V_per_m2": -1.83, "asymmetry": 0.04, "isotope": "87Sr", "quadrupole_coupling_size_MHz": 13.5, "highest_NQR_line_MHz": 2.25}, "Sr2": {"Vzz_1e21_V_per_m2": -2.39, "asymmetry": 0.02, "isotope": "87Sr", "quadrupole_coupling_size_MHz": 17.6, "highest_NQR_line_MHz": 2.94}, "Sr3": {"Vzz_1e21_V_per_m2": -2.33, "asymmetry": 0.74, "isotope": "87Sr", "quadrupole_coupling_size_MHz": 17.2, "highest_NQR_line_MHz": 2.73}, "Ca1": {"Vzz_1e21_V_per_m2": -1.39, "asymmetry": 0.62, "isotope": "43Ca", "quadrupole_coupling_size_MHz": 1.37, "highest_NQR_line_MHz": 0.282}, "Ca2": {"Vzz_1e21_V_per_m2": 1.0, "asymmetry": 0.98, "isotope": "43Ca", "quadrupole_coupling_size_MHz": 0.989, "highest_NQR_line_MHz": 0.19}, "Ca3": {"Vzz_1e21_V_per_m2": -1.35, "asymmetry": 0.15, "isotope": "43Ca", "quadrupole_coupling_size_MHz": 1.33, "highest_NQR_line_MHz": 0.285}, "Mn1": {"Vzz_1e21_V_per_m2": 0.23, "asymmetry": 0.32, "Vzz_axis": "at 86° to its shortest bond (to O)", "isotope": "55Mn", "quadrupole_coupling_size_MHz": 1.86, "highest_NQR_line_MHz": 0.548}, "Mn2": {"Vzz_1e21_V_per_m2": -0.18, "asymmetry": 0.79, "Vzz_axis": "along b", "isotope": "55Mn", "quadrupole_coupling_size_MHz": 1.43, "highest_NQR_line_MHz": 0.391}, "Mn3": {"Vzz_1e21_V_per_m2": -2.41, "asymmetry": 0.21, "Vzz_axis": "along c (towards a neighbouring O)", "isotope": "55Mn", "quadrupole_coupling_size_MHz": 19.3, "highest_NQR_line_MHz": 5.72}, "Mn4": {"Vzz_1e21_V_per_m2": 0.4, "asymmetry": 0.95, "Vzz_axis": "towards a neighbouring O", "isotope": "55Mn", "quadrupole_coupling_size_MHz": 3.19, "highest_NQR_line_MHz": 0.851}, "Mn5": {"Vzz_1e21_V_per_m2": -2.04, "asymmetry": 0.19, "Vzz_axis": "towards a neighbouring O", "isotope": "55Mn", "quadrupole_coupling_size_MHz": 16.3, "highest_NQR_line_MHz": 4.85}, "Fe": {"Vzz_1e21_V_per_m2": null}, "O1": {"Vzz_1e21_V_per_m2": 11.6, "asymmetry": 0.06, "isotope": "17O", "quadrupole_coupling_size_MHz": 7.16, "highest_NQR_line_MHz": 2.15}, "O2": {"Vzz_1e21_V_per_m2": 11.4, "asymmetry": 0.16, "isotope": "17O", "quadrupole_coupling_size_MHz": 7.06, "highest_NQR_line_MHz": 2.11}, "O3": {"Vzz_1e21_V_per_m2": 12.5, "asymmetry": 0.01, "isotope": "17O", "quadrupole_coupling_size_MHz": 7.74, "highest_NQR_line_MHz": 2.32}, "O4": {"Vzz_1e21_V_per_m2": 12.6, "asymmetry": 0.1, "isotope": "17O", "quadrupole_coupling_size_MHz": 7.8, "highest_NQR_line_MHz": 2.34}, "O5": {"Vzz_1e21_V_per_m2": 11.2, "asymmetry": 0.09, "isotope": "17O", "quadrupole_coupling_size_MHz": 6.93, "highest_NQR_line_MHz": 2.07}, "O6": {"Vzz_1e21_V_per_m2": 11.4, "asymmetry": 0.09, "isotope": "17O", "quadrupole_coupling_size_MHz": 7.09, "highest_NQR_line_MHz": 2.12}, "O7": {"Vzz_1e21_V_per_m2": 12.8, "asymmetry": 0.09, "isotope": "17O", "quadrupole_coupling_size_MHz": 7.92, "highest_NQR_line_MHz": 2.37}, "O8": {"Vzz_1e21_V_per_m2": 12.2, "asymmetry": 0.04, "isotope": "17O", "quadrupole_coupling_size_MHz": 7.54, "highest_NQR_line_MHz": 2.26}, "O9": {"Vzz_1e21_V_per_m2": 11.6, "asymmetry": 0.12, "isotope": "17O", "quadrupole_coupling_size_MHz": 7.21, "highest_NQR_line_MHz": 2.16}, "O10": {"Vzz_1e21_V_per_m2": 11.8, "asymmetry": 0.02, "isotope": "17O", "quadrupole_coupling_size_MHz": 7.29, "highest_NQR_line_MHz": 2.19}, "O11": {"Vzz_1e21_V_per_m2": 11.9, "asymmetry": 0.13, "isotope": "17O", "quadrupole_coupling_size_MHz": 7.35, "highest_NQR_line_MHz": 2.2}, "O12": {"Vzz_1e21_V_per_m2": 11.5, "asymmetry": 0.11, "isotope": "17O", "quadrupole_coupling_size_MHz": 7.13, "highest_NQR_line_MHz": 2.13}, "O13": {"Vzz_1e21_V_per_m2": 11.4, "asymmetry": 0.13, "isotope": "17O", "quadrupole_coupling_size_MHz": 7.06, "highest_NQR_line_MHz": 2.11}, "O14": {"Vzz_1e21_V_per_m2": 12.5, "asymmetry": 0.06, "isotope": "17O", "quadrupole_coupling_size_MHz": 7.74, "highest_NQR_line_MHz": 2.32}}}, "ground_state": {"method": "r²SCAN+U", "program": "dft", "energy_above_hull_meV_per_atom": 43, "magnetic_order": "ferrimagnetic"}, "notes_on_the_results": {"notes": ["In 10²¹ V/m², Vzz comes out as +0.65 (asymmetry 0.79) at Fe. That isn't given as a value, since it changes much with the k-points.", "By Löwdin's projections, Mn3's d orbitals hold 4.99 electrons, and dxy + dx²−y² − (dxz + dyz)/2 − dz² is −0.06, with z along the axis of Vzz; Mn4's d orbitals hold 4.98 electrons, and dxy + dx²−y² − (dxz + dyz)/2 − dz² is 0.00, with z along the axis of Vzz; Mn5's d orbitals hold 4.99 electrons, and dxy + dx²−y² − (dxz + dyz)/2 − dz² is −0.07, with z along the axis of Vzz. These counts move charge from anions to cations, so they compare only between sites with like neighbours, and to about 0.03 electron. A positive imbalance makes Vzz more positive, but uneven p orbitals, which aren't counted, often outweigh it.", "At Sr1, Sr2, Sr3, Ca1, Ca2, Ca3, O1, O2, O3, O4, O5, O6, O7, O8, O9, O10, O11, O12, O13 and O14, a coarser mesh of k-points may change the gradient by up to a quarter, or by 0.04 × 10²¹ V/m² where it is small.", "Where the asymmetry is near 1, Vzz's sign and axis say little.", "The remaining notes are on the crystal's structure and ground state.", "The electrons with a U may settle in several states, and this is the lowest that a search found in this cell.", "The crystal comes out as a metal with its U, which suits insulators: a U favours moments, and an order of charges or orbitals that would open a gap can be missed."]}, "run_times": {"this_property": ["r²SCAN+U single point with electric field gradients, 2 runs (40 atoms, spin-polarised): 5.0 min (128 k-points) and 7.6 min (250 k-points) on 16 vCPUs (Intel Xeon).", "r²SCAN+U single point (40 atoms, 200 k-points, spin-polarised): 7.8 min on 16 vCPUs (Intel Xeon).", "Together these used 5.4 vCPU-hours."]}}